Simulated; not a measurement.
{"material": "bilayer GaS", "family": "van der Waals bilayers", "design": {"layer": "GaS"}, "joint": "bilayer GaS", "method": "Two layers in vacuum, at 0 K, with their atoms and lattice relaxed in r²SCAN+rVV10 (PAW, 500 eV, and 700 eV for the lattice). They are also pressed up to 1.2 Å closer and relaxed again, and the lower minimum is kept. Stiffnesses are those between the layers' centres of mass, with each plane of atoms free to move as a whole, and that for shear is the mean of two directions. The parted layers keep the joint's lattice. Where a crystal has two unlike gaps that alternate, only one is calculated. Band gaps are found on a k-mesh, where any spin–orbit shift is r²SCAN's, and any shift to HSE06 is interpolated from a mesh that may be coarser. Energies and forces have no spin–orbit coupling or dipole correction. No other stacking, magnetic order or charge-density wave is sought.", "check_against_measurements": {"summary": "Against the shear modes of few-layer graphene, hBN and 18 stacks of chalcogenides, measured by Raman scattering or pump and probe, the mean shear stiffness was 38% off in a change between two of them, and it met the check's bar only without Bi₂Te₃ (Zhao et al., 2014), which had been set aside beforehand. It was too low in every case, and by 26 to 62% in the tellurides, among them MnBi₂Te₄ (Bartram et al., 2022), the only magnet or ternary, and one crystal's softer direction was threefold off (Froehlicher et al., 2017). Against breathing modes the normal stiffness was too low in 17 of 20 crystals, and most of its error is from Bi₂Te₃ and MnBi₂Te₄, whose measurements others contradict. The gap was 0.15 Å wider on average than 26 bulk crystals' (Crystallography Open Database), or 0.08 Å without the four whose outermost atoms are pnictogens. The work of separation missed its bar, and at 0.19 J/m² off in a change did no better than predicting none.", "properties": {"shear stiffness": {"bar": "met", "least_change_taken_as_resolved": "40%"}, "normal stiffness": {"bar": "missed, with an error in a change of 76% on all 20 crystals, against a bar of 28%, and 104% for predicting no change", "least_change_taken_as_resolved": "80%"}, "gap between the layers": {"bar": "missed, with an error in a change of 0.33 Å, against a bar of 0.15, and 0.64 for predicting no change", "least_change_taken_as_resolved": "0.35 Å"}}, "failed": {"work of separation": "an error in a change of 0.19 J/m², against a bar of 0.10 and 0.19 for predicting no change"}}, "start": "The layers began as they lie in a measured crystal (the Crystallography Open Database's entry 9008966; Wyckoff, Crystal Structures, volume 1, 1963). Their gap began at 3.10 Å. Once relaxed, they were pressed 1.2 Å closer and relaxed again, which led to the same energy, within 0.002 J/m².", "spins": "The calculation has no spin polarisation.", "k_mesh": [17, 17], "values": {"normal_stiffness_GPa_per_nm": 47.2, "breathing_mode_per_cm": 29.5, "breathing_mode_share_of_rigid_motion": 1.0, "shear_stiffness_GPa_per_nm": 12.9, "shear_modes_per_cm": [15.4, 15.4], "gap_between_outermost_nuclei_angstrom": 3.215, "nearest_atoms": "S–S", "nearest_distance_angstrom": 3.82, "work_of_separation_J_per_m2": 0.24, "rigid_pull_angstrom_and_J_per_m2": [[-0.3565, 0.0474], [-0.1765, 0.0095], [0.0035, 0.0], [0.1835, 0.0069], [0.3635, 0.0224], [0.5435, 0.0418], [0.7235, 0.062], [0.9035, 0.0816], [1.0835, 0.0997]], "one_layer_as_it_lies_in_the_joint": {"method": "HSE06 plus r²SCAN's spin–orbit shift", "band_gap_eV": 3.29}, "bilayer": {"method": "HSE06 plus r²SCAN's spin–orbit shift", "band_gap_eV": 2.87}}, "structure_before_relaxing": {"lattice_angstrom": [[3.585, 0.0, 0.0], [-1.7925, 3.1047, 0.0], [0.0, 0.0, 27.0]], "symbols": ["Ga", "S", "Ga", "S", "Ga", "Ga", "S", "S"], "positions_angstrom": [[0.0, 2.07, 8.385], [1.792, 1.035, 7.3], [0.0, 2.07, 10.865], [1.792, 1.035, 11.95], [1.792, 1.035, 18.615], [1.792, 1.035, 16.135], [0.0, 2.07, 19.7], [0.0, 2.07, 15.05]], "layer": [0, 0, 0, 0, 1, 1, 1, 1]}, "structure": {"lattice_angstrom": [[3.5775, 0.0, 0.0], [-1.7888, 3.0982, 0.0], [0.0, 0.0, 27.0]], "symbols": ["Ga", "S", "Ga", "S", "Ga", "Ga", "S", "S"], "positions_angstrom": [[0.0, 2.065, 8.381], [1.789, 1.033, 7.307], [0.0, 2.065, 10.818], [1.789, 1.033, 11.891], [1.789, 1.033, 18.616], [1.789, 1.033, 16.178], [0.0, 2.065, 19.689], [0.0, 2.065, 15.106]], "layer": [0, 0, 0, 0, 1, 1, 1, 1]}, "run_times": ["r²SCAN+rVV10 relaxation of the lattice in the DFT code, 2 runs (8 atoms): 26 to 82 s each on 16 vCPUs (AMD EPYC).", "r²SCAN+rVV10 relaxation (8 atoms): 5 s on 16 vCPUs (AMD EPYC).", "r²SCAN+rVV10 relaxation, 2 runs (4 atoms): 60 to 64 s each on 4 vCPUs (AMD EPYC).", "r²SCAN+rVV10 single points, 6 runs (8 atoms): 60 to 137 s each on 16 vCPUs (AMD EPYC, Intel Xeon).", "r²SCAN+rVV10 band edges, 4 runs (4 to 8 atoms): 3 to 12 s each on 16 vCPUs (AMD EPYC, Intel Xeon).", "r²SCAN spin–orbit band edges, 2 runs (4 to 8 atoms): 10 to 18 s each on 16 vCPUs (AMD EPYC).", "HSE06 band edges, 2 runs (4 to 8 atoms): 9 to 24 s each on 16 vCPUs (AMD EPYC, Intel Xeon)."]}